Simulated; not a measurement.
{"formula": "Sc2AuGe", "space_group": "P2_1/m", "property": "Mössbauer parameters", "of": {"nucleus": "197Au"}, "method": {"name": "r²SCAN", "program": "dft", "known_error": "Those of linear gold(I) were 11 to 38% too small, and those of square-planar gold(III) up to 1.9 mm/s off, most of all where the measured one is near zero."}, "notes": ["Spin–orbit coupling is left out, which can move the gradients at and beside Au. In our tests it moved some heavy elements' by next to nothing, and Bi's in Bi₂Se₃ by over half.", "Where the asymmetry is near 1, the signs and Vzz's axis say little.", "The line was fitted to shifts from −1.47 to +2.45 mm/s, so one outside that range may be further off."], "values": {"sites": {"Au": {"isomer_shift_mm_per_s": null, "quadrupole_splitting_mm_per_s": -1.7, "Vzz_1e21_V_per_m2": -14.0, "asymmetry": 0.97, "Vzz_axis": "towards a neighbouring Sc"}}}, "structure": {"cell": {"a": 5.508, "b": 4.11, "c": 7.502, "beta": 110.06}, "sites": [["Sc", "2e", 0.2161, 0.25, 0.4269], ["Sc", "2e", 0.2178, 0.25, 0.9303], ["Au", "2e", 0.6752, 0.25, 0.7938], ["Ge", "2e", 0.6739, 0.25, 0.2937]], "relaxed_in": "r²SCAN", "starting_structure": "a calculated one from the Alexandria database"}, "ground_state": {"method": "r²SCAN", "program": "dft", "energy_above_hull_meV_per_atom": 41, "magnetic_order": "none"}, "notes_on_the_results": {"notes": ["The parameters are for atoms at rest. Velocities are for the γ ray of 77.3 keV. The splitting has the sign of eQVzz, for the ground level's tabulated quadrupole moment Q of +547 mb (Stone, IAEA, INDC(NDS)-0833, 2021).", "At Au the isomer shift comes out as +6.59 mm/s.", "By Löwdin's projections in the DFT code, Au's d orbitals hold 9.54 electrons, and dxy + dx²−y² − (dxz + dyz)/2 − dz² is +0.02, with z along the axis of Vzz. These counts move charge from anions to cations, so they compare only between sites with like neighbours, and to about 0.03 electron. A positive imbalance makes Vzz more positive, but uneven p orbitals, which aren't counted, often outweigh it.", "The isomer shift is against a source in Pt, from the density at the nucleus by a straight line that is fitted to the measured shifts of 12 sites. It misses those by nearly a fifth of their range, so the shift isn't given as a value."]}, "run_times": {"this_property": ["r²SCAN single point with electric field gradients (8 atoms, 2,464 k-points): 29 s on 16 vCPUs (Intel Xeon).", "r²SCAN single point with electric field gradients on a coarser k-mesh as a check (8 atoms, 1,170 k-points): 2.5 min on 4 vCPUs (Intel Xeon).", "r²SCAN single point (8 atoms, 560 k-points): 13 s on 16 vCPUs (AMD EPYC).", "Together these used 21 vCPU-minutes."]}}